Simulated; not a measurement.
{"material": "amorphous Mg₀.₈Ta₀.₂O₁.₃ on SiGe₃", "family": "amorphous insulators on silicon, germanium and other cubic channels", "design": {"channel": "SiGe3", "host": "Mg", "guest": "Ta", "share": 0.2, "nitrogen": 0}, "what": "one periodic stack of amorphous Mg₀.₈Ta₀.₂O₁.₃ and SiGe₃(001), with two interfaces", "formula": "Mg48Ta12Ge64O94Si24", "method": "A stack is periodic, with two abrupt interfaces on SiGe₃(001), and has no native oxide, interlayer, hydrogen or fixed charge. The insulator has just enough extra anions to take the electrons of the faces' cut bonds. The channel is an unstrained, ordered cell of eight atoms, and not a random alloy. The insulator was melted and quenched between the faces by the learned potential PET-MAD, with every mass set to 25 u, under restraints that keep the channel whole, its back bonds free of anions, the anions apart and the film unpolarised. Then r²SCAN relaxed it for up to about eight steps at one k-point, with the channel's inner planes held, and lined up the two sides by the potentials at their atoms. The insulator's edges are medians over 6 cells of the glass alone, which PET-MAD quenched and r²SCAN relaxed. They are from PBE0 with 1/ε∞ of exact exchange, in one snapshot of PET-MAD's zero-point and 300 K vibrations. The channel's edges are HSE06's at r²SCAN's lattice, with the valence edge raised as spin–orbit coupling raises r²SCAN's. The code is our DFT code, but for the channel's lattice and spin–orbit shift and the glass's ε∞, which are VASP's.", "check_against_measurements": {"summary": "This method failed its check, against internal photoemission from one group on 12 channels and photoemission from seven groups on silicon. Between channels, a change in the insulator's conduction edge over the channel's valence edge was 0.68 eV off (root mean square), where 0.5 was allowed and predicting no change gives 0.70. A change of insulator was 0.69 eV off for electrons, against 0.64, and 0.87 for holes, against 0.92. Without silica, both were about twice as far off as predicting no change. Against internal photoemission, the conduction edges of insulators other than silica lay 0.5 eV too low on silicon, on average, and 0.5 eV too high on germanium. Barriers for holes were 0.7 eV too high on average, and Al₂O₃'s and HfO₂'s on silicon 0.9 to 2.3 eV too high. Nine of the alloy channels weren't compared, SiGe among them. The channel's gap, which the barrier for electrons subtracts, is unchecked, as are the density, the permittivity and the bonds.", "properties": {}}, "caveats": ["The potential feels no long-range field, and it sets where the ions near the interface end up, and so the interface's dipole. Melting eight pairs again in r²SCAN moved their mean barriers by up to 0.7 eV, and the standard errors leave that out.", "A stack has a gap if r²SCAN gives it over 0.3 eV at its one k-point. The others are averaged in, and the mean is unsound if they are the majority.", "By our own rule, a cell is partly crystallised if its cations' strongest Bragg peak is over half a perfect crystal's. Glassy ones have 0.15 to 0.4 of it, and some lie between.", "The hybrid's gaps of these glasses can miss those of real films by about 2 eV either way. Silica's is 9.9 eV against a measured 8.9 (Afanas'ev and Stesmans, 2000)."], "this_stack": {"electron_barrier_ev": 2.2, "hole_barrier_ev": 3.119, "r2scan_gap_at_one_k_point_ev": 1.277}, "mean_of_all_stacks": {"electron_barrier_ev": 2.367, "hole_barrier_ev": 2.953, "percent_with_a_gap": 100.0}, "partly_crystallised": false, "strongest_bragg_peak_of_the_cations": 0.225, "mean_atom_of_the_channel_faces": {"bonds_to_insulator_anions": 2.0, "bonds_to_insulator_cations": 0.188, "bonds_along_the_face": 0.0, "share_with_under_four_bonds": 0.0}, "largest_force_left_ev_angstrom": 0.057, "quench_ps": 14.1, "structure_from_learned_potential": {"lattice_angstrom": [[11.229, 0.0, 0.0], [0.0, 11.229, 0.0], [0.0, 0.0, 31.85]], "sites_fractional": [["Ge", 0.9938, 0.9673, 0.4432], ["Ge", 0.2556, 0.2727, 0.4427], ["Ge", 0.0309, 0.5225, 0.4318], ["Ge", 0.2386, 0.731, 0.4378], ["Ge", 0.5352, 0.0422, 0.4371], ["Ge", 0.7432, 0.2756, 0.4415], ["Ge", 0.4718, 0.4834, 0.4412], ["Ge", 0.7657, 0.7525, 0.4379], ["Ge", 0.3704, 0.13, 0.3979], ["Ge", 0.3747, 0.6216, 0.3941], ["Ge", 0.8795, 0.1296, 0.4035], ["Ge", 0.877, 0.6237, 0.3917], ["Si", 0.136, 0.3786, 0.3918], ["Si", 0.1289, 0.8729, 0.3948], ["Si", 0.6193, 0.386, 0.3948], ["Si", 0.6335, 0.8829, 0.3975], ["Si", 0.2507, 0.0007, 0.354], ["Si", 0.2532, 0.5016, 0.3501], ["Si", 0.7563, 0.0056, 0.355], ["Si", 0.7473, 0.4999, 0.352], ["Ge", 0.0018, 0.2498, 0.3546], ["Ge", 0.0035, 0.7533, 0.3509], ["Ge", 0.4991, 0.2532, 0.3529], ["Ge", 0.5048, 0.7559, 0.3545], ["Ge", 0.1264, 0.1236, 0.3085], ["Ge", 0.3736, 0.3764, 0.3085], ["Ge", 0.1264, 0.6236, 0.3085], ["Ge", 0.3736, 0.8764, 0.3085], ["Ge", 0.6264, 0.1236, 0.3085], ["Ge", 0.8736, 0.3764, 0.3085], ["Ge", 0.6264, 0.6236, 0.3085], ["Ge", 0.8736, 0.8764, 0.3085], ["Ge", 0.0014, 0.9986, 0.2634], ["Ge", 0.2486, 0.2514, 0.2634], ["Ge", 0.0014, 0.4986, 0.2634], ["Ge", 0.2486, 0.7514, 0.2634], ["Ge", 0.5014, 0.9986, 0.2634], ["Ge", 0.7486, 0.2514, 0.2634], ["Ge", 0.5014, 0.4986, 0.2634], ["Ge", 0.7486, 0.7514, 0.2634], ["Ge", 0.3736, 0.1236, 0.2194], ["Ge", 0.3736, 0.6236, 0.2194], ["Ge", 0.8736, 0.1236, 0.2194], ["Ge", 0.8736, 0.6236, 0.2194], ["Si", 0.1264, 0.3764, 0.2194], ["Si", 0.1264, 0.8764, 0.2194], ["Si", 0.6264, 0.3764, 0.2194], ["Si", 0.6264, 0.8764, 0.2194], ["Si", 0.2486, 0.9986, 0.1763], ["Si", 0.2486, 0.4986, 0.1763], ["Si", 0.7486, 0.9986, 0.1763], ["Si", 0.7486, 0.4986, 0.1763], ["Ge", 0.0014, 0.2514, 0.1763], ["Ge", 0.0014, 0.7514, 0.1763], ["Ge", 0.5014, 0.2514, 0.1763], ["Ge", 0.5014, 0.7514, 0.1763], ["Ge", 0.1264, 0.1236, 0.1322], ["Ge", 0.3736, 0.3764, 0.1322], ["Ge", 0.1264, 0.6236, 0.1322], ["Ge", 0.3736, 0.8764, 0.1322], ["Ge", 0.6264, 0.1236, 0.1322], ["Ge", 0.8736, 0.3764, 0.1322], ["Ge", 0.6264, 0.6236, 0.1322], ["Ge", 0.8736, 0.8764, 0.1322], ["Ge", 0.0019, 0.9993, 0.0863], ["Ge", 0.2511, 0.25, 0.0873], ["Ge", 0.0043, 0.4957, 0.0849], ["Ge", 0.2533, 0.7467, 0.0863], ["Ge", 0.5104, 0.9923, 0.0866], ["Ge", 0.7537, 0.2504, 0.0849], ["Ge", 0.504, 0.5005, 0.0862], ["Ge", 0.7512, 0.748, 0.0878], ["Ge", 0.3825, 0.1203, 0.0463], ["Ge", 0.3778, 0.6239, 0.04], ["Ge", 0.8762, 0.1212, 0.0388], ["Ge", 0.8673, 0.6169, 0.0429], ["Si", 0.1361, 0.3765, 0.0407], ["Si", 0.1319, 0.8744, 0.0446], ["Si", 0.6406, 0.3878, 0.0426], ["Si", 0.6414, 0.8741, 0.0415], ["Si", 0.2419, 0.0156, 0.0052], ["Si", 0.2858, 0.4712, 0.9983], ["Si", 0.7856, 0.9691, 0.9956], ["Si", 0.7293, 0.5286, 0.9931], ["Ge", 0.0257, 0.2336, 0.9961], ["Ge", 0.9873, 0.7591, 0.0046], ["Ge", 0.5048, 0.2614, 0.0064], ["Ge", 0.5212, 0.7421, 0.997], ["Mg", 0.4939, 0.0027, 0.8349], ["Mg", 0.6291, 0.885, 0.9213], ["O", 0.92, 0.6651, 0.6059], ["O", 0.7245, 0.4682, 0.7325], ["O", 0.0752, 0.5107, 0.8932], ["O", 0.175, 0.3194, 0.6498], ["O", 0.2593, 0.8097, 0.8086], ["Mg", 0.7841, 0.4944, 0.7976], ["O", 0.6431, 0.0633, 0.559], ["Ta", 0.9285, 0.3944, 0.5276], ["Ta", 0.7333, 0.9812, 0.5959], ["O", 0.5179, 0.8953, 0.7854], ["Mg", 0.0651, 0.6303, 0.5712], ["O", 0.6484, 0.1161, 0.8018], ["O", 0.4341, 0.7488, 0.6451], ["Mg", 0.6384, 0.1349, 0.9175], ["Mg", 0.0721, 0.0175, 0.6255], ["O", 0.0599, 0.7231, 0.7188], ["O", 0.7139, 0.7749, 0.8881], ["Mg", 0.9834, 0.6769, 0.6633], ["Mg", 0.5672, 0.7313, 0.7801], ["Mg", 0.9408, 0.8285, 0.5946], ["O", 0.0634, 0.0035, 0.8994], ["O", 0.8792, 0.52, 0.6737], ["O", 0.512, 0.3063, 0.6389], ["Mg", 0.349, 0.3486, 0.6717], ["Mg", 0.6648, 0.5136, 0.5154], ["O", 0.1341, 0.1154, 0.5785], ["O", 0.2842, 0.2524, 0.9137], ["O", 0.8649, 0.321, 0.785], ["O", 0.1767, 0.5602, 0.8032], ["Mg", 0.5525, 0.046, 0.7539], ["Mg", 0.1202, 0.2184, 0.7008], ["Mg", 0.3917, 0.6353, 0.5303], ["O", 0.3267, 0.017, 0.86], ["Ta", 0.4741, 0.4007, 0.5855], ["O", 0.3102, 0.9651, 0.5466], ["O", 0.1866, 0.2442, 0.4914], ["Mg", 0.1793, 0.9249, 0.8554], ["O", 0.7064, 0.6551, 0.8016], ["Mg", 0.2706, 0.5717, 0.6095], ["O", 0.3939, 0.1034, 0.7767], ["Ta", 0.0372, 0.4124, 0.6534], ["O", 0.5312, 0.4285, 0.8906], ["O", 0.964, 0.4384, 0.4713], ["Mg", 0.0299, 0.5699, 0.8386], ["O", 0.796, 0.8649, 0.5608], ["Mg", 0.8192, 0.5282, 0.61], ["O", 0.0219, 0.781, 0.5415], ["O", 0.388, 0.4963, 0.6435], ["O", 0.8977, 0.0339, 0.6097], ["O", 0.8967, 0.1252, 0.8285], ["O", 0.0247, 0.2473, 0.9402], ["O", 0.2473, 0.5081, 0.952], ["Mg", 0.9774, 0.151, 0.8857], ["Mg", 0.4202, 0.6207, 0.6867], ["O", 0.5104, 0.5571, 0.4874], ["O", 0.7456, 0.6797, 0.486], ["O", 0.3257, 0.1918, 0.6999], ["Mg", 0.1402, 0.3565, 0.9061], ["Mg", 0.2775, 0.967, 0.7817], ["O", 0.9625, 0.714, 0.875], ["O", 0.5961, 0.2064, 0.7182], ["O", 0.8628, 0.8362, 0.8119], ["Mg", 0.3258, 0.0208, 0.6823], ["O", 0.5093, 0.0025, 0.6945], ["O", 0.4908, 0.0214, 0.4888], ["O", 0.3385, 0.4827, 0.5588], ["O", 0.3056, 0.7762, 0.4863], ["Ta", 0.3348, 0.2559, 0.7613], ["O", 0.4531, 0.6047, 0.808], ["O", 0.7417, 0.2498, 0.8802], ["Ta", 0.3005, 0.0899, 0.5858], ["O", 0.1676, 0.2511, 0.7605], ["O", 0.2367, 0.7057, 0.5715], ["Mg", 0.3627, 0.9003, 0.9141], ["Mg", 0.9533, 0.9766, 0.8021], ["Mg", 0.702, 0.4285, 0.8971], ["O", 0.3644, 0.3779, 0.4616], ["Mg", 0.0555, 0.1963, 0.8045], ["O", 0.7054, 0.1315, 0.6399], ["O", 0.29, 0.9893, 0.959], ["O", 0.9632, 0.9278, 0.7433], ["O", 0.0775, 0.4575, 0.5463], ["Mg", 0.4909, 0.4377, 0.8331], ["O", 0.0627, 0.438, 0.7134], ["O", 0.8178, 0.5335, 0.8629], ["O", 0.7934, 0.4856, 0.95], ["O", 0.5485, 0.235, 0.9545], ["O", 0.1205, 0.0236, 0.8056], ["Ta", 0.0841, 0.8964, 0.7058], ["O", 0.0283, 0.6944, 0.9556], ["Mg", 0.5496, 0.8398, 0.6784], ["Mg", 0.435, 0.8825, 0.5148], ["O", 0.9478, 0.2671, 0.6829], ["O", 0.3652, 0.3139, 0.817], ["O", 0.7499, 0.358, 0.488], ["Ta", 0.7542, 0.2287, 0.8208], ["O", 0.4201, 0.3836, 0.7342], ["O", 0.6771, 0.6036, 0.6405], ["O", 0.6348, 0.1605, 0.4564], ["Mg", 0.0351, 0.8369, 0.9153], ["O", 0.4744, 0.771, 0.557], ["Mg", 0.5714, 0.7054, 0.6028], ["O", 0.6439, 0.3691, 0.8068], ["Ta", 0.7267, 0.6068, 0.6959], ["O", 0.489, 0.8118, 0.9489], ["Mg", 0.0726, 0.1341, 0.5205], ["O", 0.0349, 0.8512, 0.6485], ["O", 0.8794, 0.8586, 0.4587], ["O", 0.5759, 0.6839, 0.7155], ["O", 0.2528, 0.9678, 0.6276], ["O", 0.7219, 0.0129, 0.9532], ["O", 0.1104, 0.5569, 0.6335], ["O", 0.2103, 0.7976, 0.9006], ["O", 0.3934, 0.3744, 0.9899], ["O", 0.9219, 0.3665, 0.6088], ["O", 0.82, 0.7368, 0.7055], ["O", 0.1396, 0.1165, 0.9935], ["Mg", 0.9091, 0.7544, 0.7583], ["Ta", 0.8049, 0.713, 0.8472], ["Mg", 0.1736, 0.6363, 0.9215], ["Mg", 0.8713, 0.2037, 0.6323], ["O", 0.2443, 0.9161, 0.7234], ["O", 0.3368, 0.2533, 0.5722], ["Mg", 0.1746, 0.8407, 0.5259], ["Ta", 0.3033, 0.6596, 0.7903], ["O", 0.9388, 0.5903, 0.7848], ["O", 0.8914, 0.875, 0.9808], ["O", 0.6486, 0.8718, 0.629], ["Mg", 0.5833, 0.1656, 0.5171], ["Mg", 0.2302, 0.3614, 0.5368], ["Ta", 0.5563, 0.1542, 0.6634], ["Mg", 0.0853, 0.5718, 0.7486], ["Mg", 0.8677, 0.7776, 0.5157], ["O", 0.6283, 0.6273, 0.9818], ["O", 0.0774, 0.9857, 0.4894], ["Mg", 0.594, 0.3604, 0.7461], ["O", 0.307, 0.6462, 0.7331], ["O", 0.9349, 0.2314, 0.5297], ["O", 0.1078, 0.2443, 0.8586], ["Mg", 0.2828, 0.1926, 0.8561], ["O", 0.1272, 0.6283, 0.4572], ["O", 0.8101, 0.4967, 0.5493], ["O", 0.5549, 0.0068, 0.8902], ["Mg", 0.891, 0.3834, 0.726], ["Mg", 0.1837, 0.1108, 0.9304], ["O", 0.5538, 0.3163, 0.5454], ["Mg", 0.9257, 0.5715, 0.9171], ["O", 0.4388, 0.0897, 0.6236], ["Mg", 0.3424, 0.8231, 0.5999], ["Mg", 0.4261, 0.3432, 0.9269], ["O", 0.0928, 0.0579, 0.6836], ["O", 0.5654, 0.5359, 0.574]]}, "structure_after_r2scan": {"lattice_angstrom": [[11.229, 0.0, 0.0], [0.0, 11.229, 0.0], [0.0, 0.0, 31.85]], "sites_fractional": [["Ge", 0.9931, 0.9685, 0.4406], ["Ge", 0.2518, 0.272, 0.4431], ["Ge", 0.0181, 0.5234, 0.4313], ["Ge", 0.2269, 0.7267, 0.4385], ["Ge", 0.5214, 0.0308, 0.4372], ["Ge", 0.7299, 0.2577, 0.4406], ["Ge", 0.4732, 0.477, 0.4405], ["Ge", 0.7584, 0.7641, 0.4346], ["Ge", 0.3626, 0.1265, 0.3984], ["Ge", 0.3709, 0.6203, 0.3962], ["Ge", 0.879, 0.1294, 0.4032], ["Ge", 0.87, 0.6277, 0.3915], ["Si", 0.131, 0.381, 0.3935], ["Si", 0.126, 0.8701, 0.394], ["Si", 0.6196, 0.3816, 0.3947], ["Si", 0.6267, 0.8856, 0.3949], ["Si", 0.2481, 0.998, 0.353], ["Si", 0.2517, 0.5002, 0.3506], ["Si", 0.7551, 0.0061, 0.3539], ["Si", 0.7461, 0.4984, 0.3516], ["Ge", 0.001, 0.2511, 0.3542], ["Ge", 0.0011, 0.7512, 0.3501], ["Ge", 0.4961, 0.2501, 0.3531], ["Ge", 0.5007, 0.753, 0.3538], ["Ge", 0.1264, 0.1236, 0.3085], ["Ge", 0.3736, 0.3764, 0.3085], ["Ge", 0.1264, 0.6236, 0.3085], ["Ge", 0.3736, 0.8764, 0.3085], ["Ge", 0.6264, 0.1236, 0.3085], ["Ge", 0.8736, 0.3764, 0.3085], ["Ge", 0.6264, 0.6236, 0.3085], ["Ge", 0.8736, 0.8764, 0.3085], ["Ge", 0.0014, 0.9986, 0.2634], ["Ge", 0.2486, 0.2514, 0.2634], ["Ge", 0.0014, 0.4986, 0.2634], ["Ge", 0.2486, 0.7514, 0.2634], ["Ge", 0.5014, 0.9986, 0.2634], ["Ge", 0.7486, 0.2514, 0.2634], ["Ge", 0.5014, 0.4986, 0.2634], ["Ge", 0.7486, 0.7514, 0.2634], ["Ge", 0.3736, 0.1236, 0.2194], ["Ge", 0.3736, 0.6236, 0.2194], ["Ge", 0.8736, 0.1236, 0.2194], ["Ge", 0.8736, 0.6236, 0.2194], ["Si", 0.1264, 0.3764, 0.2194], ["Si", 0.1264, 0.8764, 0.2194], ["Si", 0.6264, 0.3764, 0.2194], ["Si", 0.6264, 0.8764, 0.2194], ["Si", 0.2486, 0.9986, 0.1763], ["Si", 0.2486, 0.4986, 0.1763], ["Si", 0.7486, 0.9986, 0.1763], ["Si", 0.7486, 0.4986, 0.1763], ["Ge", 0.0014, 0.2514, 0.1763], ["Ge", 0.0014, 0.7514, 0.1763], ["Ge", 0.5014, 0.2514, 0.1763], ["Ge", 0.5014, 0.7514, 0.1763], ["Ge", 0.1264, 0.1236, 0.1322], ["Ge", 0.3736, 0.3764, 0.1322], ["Ge", 0.1264, 0.6236, 0.1322], ["Ge", 0.3736, 0.8764, 0.1322], ["Ge", 0.6264, 0.1236, 0.1322], ["Ge", 0.8736, 0.3764, 0.1322], ["Ge", 0.6264, 0.6236, 0.1322], ["Ge", 0.8736, 0.8764, 0.1322], ["Ge", 0.999, 0.0, 0.0867], ["Ge", 0.2483, 0.2511, 0.0878], ["Ge", 0.0032, 0.4949, 0.0859], ["Ge", 0.2497, 0.7493, 0.0874], ["Ge", 0.507, 0.9938, 0.0876], ["Ge", 0.7534, 0.2487, 0.0858], ["Ge", 0.5027, 0.4994, 0.0874], ["Ge", 0.7497, 0.7482, 0.0886], ["Ge", 0.3744, 0.1173, 0.0471], ["Ge", 0.371, 0.6209, 0.043], ["Ge", 0.8707, 0.118, 0.0385], ["Ge", 0.8643, 0.6138, 0.0444], ["Si", 0.1287, 0.3728, 0.0406], ["Si", 0.1258, 0.8737, 0.0447], ["Si", 0.6342, 0.3804, 0.0439], ["Si", 0.6331, 0.8714, 0.0432], ["Si", 0.2334, 0.0153, 0.0056], ["Si", 0.2792, 0.4711, 0.0009], ["Si", 0.7734, 0.9649, 0.9971], ["Si", 0.7229, 0.5222, 0.9971], ["Ge", 0.0205, 0.2269, 0.9963], ["Ge", 0.9796, 0.7575, 0.0062], ["Ge", 0.4945, 0.258, 0.0079], ["Ge", 0.5144, 0.7342, 0.0015], ["Mg", 0.4634, 0.9904, 0.8377], ["Mg", 0.6156, 0.8691, 0.9246], ["O", 0.9047, 0.6438, 0.6046], ["O", 0.7033, 0.4559, 0.7357], ["O", 0.0622, 0.5048, 0.8966], ["O", 0.1461, 0.2996, 0.6595], ["O", 0.2448, 0.8138, 0.8105], ["Mg", 0.762, 0.4819, 0.8022], ["O", 0.6137, 0.0564, 0.5638], ["Ta", 0.9016, 0.3826, 0.523], ["Ta", 0.706, 0.975, 0.6003], ["O", 0.5039, 0.8781, 0.7903], ["Mg", 0.0399, 0.6229, 0.5654], ["O", 0.6211, 0.1025, 0.8085], ["O", 0.4083, 0.7339, 0.6473], ["Mg", 0.61, 0.1184, 0.9193], ["Mg", 0.0385, 0.0108, 0.6241], ["O", 0.0259, 0.7153, 0.7193], ["O", 0.7041, 0.7578, 0.8941], ["Mg", 0.9705, 0.6629, 0.6617], ["Mg", 0.5474, 0.7147, 0.7822], ["Mg", 0.9127, 0.808, 0.5942], ["O", 0.0523, 0.9944, 0.903], ["O", 0.8605, 0.5195, 0.6776], ["O", 0.4841, 0.2908, 0.6428], ["Mg", 0.3195, 0.3323, 0.6747], ["Mg", 0.6259, 0.4425, 0.5254], ["O", 0.1123, 0.1038, 0.5776], ["O", 0.2677, 0.2545, 0.9147], ["O", 0.8465, 0.3095, 0.7917], ["O", 0.1519, 0.5647, 0.806], ["Mg", 0.5315, 0.0263, 0.7587], ["Mg", 0.0779, 0.2008, 0.7064], ["Mg", 0.4085, 0.603, 0.5341], ["O", 0.2983, 0.0265, 0.87], ["Ta", 0.4381, 0.3814, 0.5906], ["O", 0.2981, 0.955, 0.5494], ["O", 0.1822, 0.2426, 0.4922], ["Mg", 0.1649, 0.9202, 0.8575], ["O", 0.6779, 0.6364, 0.8086], ["Mg", 0.2428, 0.5666, 0.6113], ["O", 0.3683, 0.0835, 0.7817], ["Ta", 0.0116, 0.4009, 0.661], ["O", 0.5137, 0.4284, 0.8929], ["O", 0.9366, 0.4403, 0.4682], ["Mg", 0.0079, 0.5598, 0.8418], ["O", 0.7733, 0.8641, 0.5635], ["Mg", 0.8011, 0.5098, 0.6118], ["O", 0.995, 0.7792, 0.54], ["O", 0.3582, 0.4784, 0.6441], ["O", 0.8653, 0.0368, 0.6132], ["O", 0.8713, 0.1144, 0.8347], ["O", 0.9964, 0.2508, 0.9423], ["O", 0.2474, 0.5122, 0.9546], ["Mg", 0.9663, 0.1401, 0.8901], ["Mg", 0.3922, 0.604, 0.6891], ["O", 0.5128, 0.5348, 0.4895], ["O", 0.7249, 0.7083, 0.4833], ["O", 0.3261, 0.1686, 0.7015], ["Mg", 0.1174, 0.3467, 0.9081], ["Mg", 0.2356, 0.9633, 0.7791], ["O", 0.9465, 0.7061, 0.8761], ["O", 0.5651, 0.1917, 0.7257], ["O", 0.8319, 0.8268, 0.8138], ["Mg", 0.3065, 0.9976, 0.6821], ["O", 0.4861, 0.9811, 0.6991], ["O", 0.4803, 0.004, 0.4892], ["O", 0.3092, 0.4724, 0.5609], ["O", 0.2865, 0.7756, 0.4869], ["Ta", 0.3188, 0.2376, 0.7617], ["O", 0.4256, 0.596, 0.81], ["O", 0.7086, 0.2404, 0.884], ["Ta", 0.2763, 0.0755, 0.5889], ["O", 0.1521, 0.228, 0.7622], ["O", 0.2002, 0.7024, 0.5761], ["Mg", 0.359, 0.8876, 0.9167], ["Mg", 0.924, 0.9674, 0.8055], ["Mg", 0.6839, 0.4219, 0.901], ["O", 0.371, 0.3657, 0.4597], ["Mg", 0.0266, 0.1911, 0.8072], ["O", 0.6713, 0.1155, 0.6475], ["O", 0.2925, 0.9779, 0.9623], ["O", 0.933, 0.9212, 0.7457], ["O", 0.0459, 0.4496, 0.5455], ["Mg", 0.4721, 0.4334, 0.8353], ["O", 0.033, 0.4264, 0.7213], ["O", 0.8057, 0.5204, 0.8664], ["O", 0.7814, 0.4793, 0.9532], ["O", 0.5295, 0.2289, 0.9554], ["O", 0.0907, 0.0148, 0.8087], ["Ta", 0.0465, 0.8893, 0.7053], ["O", 0.0173, 0.6903, 0.9573], ["Mg", 0.5298, 0.8201, 0.6813], ["Mg", 0.4181, 0.8671, 0.5161], ["O", 0.9136, 0.2559, 0.6923], ["O", 0.3523, 0.304, 0.8162], ["O", 0.7351, 0.3308, 0.4895], ["Ta", 0.7276, 0.2167, 0.8257], ["O", 0.3931, 0.3725, 0.7341], ["O", 0.6572, 0.5888, 0.6416], ["O", 0.6183, 0.1498, 0.4569], ["Mg", 0.023, 0.8278, 0.916], ["O", 0.4517, 0.7545, 0.5594], ["Mg", 0.5502, 0.6924, 0.6056], ["O", 0.6221, 0.3578, 0.8093], ["Ta", 0.7048, 0.5931, 0.6976], ["O", 0.4787, 0.7948, 0.9526], ["Mg", 0.0656, 0.1276, 0.5183], ["O", 0.9979, 0.8415, 0.6482], ["O", 0.8714, 0.8719, 0.4554], ["O", 0.5473, 0.6608, 0.7175], ["O", 0.2199, 0.9565, 0.6289], ["O", 0.7061, 0.0032, 0.9544], ["O", 0.0922, 0.5391, 0.6409], ["O", 0.2008, 0.7908, 0.902], ["O", 0.3856, 0.3734, 0.9931], ["O", 0.8976, 0.3513, 0.6188], ["O", 0.7765, 0.7328, 0.7112], ["O", 0.1369, 0.1151, 0.9889], ["Mg", 0.8795, 0.7476, 0.76], ["Ta", 0.7859, 0.7007, 0.8499], ["Mg", 0.1647, 0.6299, 0.9225], ["Mg", 0.8364, 0.1933, 0.6423], ["O", 0.2072, 0.9087, 0.7224], ["O", 0.3087, 0.2477, 0.5794], ["Mg", 0.1538, 0.8323, 0.5263], ["Ta", 0.2804, 0.66, 0.7921], ["O", 0.9118, 0.586, 0.7887], ["O", 0.8796, 0.8709, 0.9836], ["O", 0.6263, 0.8563, 0.6317], ["Mg", 0.5637, 0.1516, 0.5182], ["Mg", 0.1979, 0.3524, 0.5413], ["Ta", 0.5212, 0.1394, 0.671], ["Mg", 0.0582, 0.5691, 0.7516], ["Mg", 0.8439, 0.8021, 0.5129], ["O", 0.6224, 0.6211, 0.9872], ["O", 0.0718, 0.9797, 0.4883], ["Mg", 0.5682, 0.3529, 0.7487], ["O", 0.2797, 0.6424, 0.7351], ["O", 0.9276, 0.2232, 0.5264], ["O", 0.0877, 0.2393, 0.8599], ["Mg", 0.263, 0.1992, 0.8562], ["O", 0.1139, 0.626, 0.4585], ["O", 0.7806, 0.4633, 0.5528], ["O", 0.5238, 0.9821, 0.8944], ["Mg", 0.8656, 0.3721, 0.7338], ["Mg", 0.2006, 0.0884, 0.925], ["O", 0.5277, 0.3028, 0.5484], ["Mg", 0.9119, 0.5652, 0.9202], ["O", 0.4096, 0.0716, 0.6285], ["Mg", 0.3197, 0.8093, 0.6005], ["Mg", 0.4078, 0.3459, 0.9294], ["O", 0.0516, 0.0487, 0.6828], ["O", 0.5293, 0.519, 0.5767]]}, "definitions": "The barrier for holes is the channel's valence edge less the insulator's, and that for electrons is the insulator's conduction edge less the channel's. By our own rule, the glass's valence edge passes over one filled level for every 20 anions, which in oxides usually puts it 0.2 to 0.7 eV under the highest, and with nitrogen can put it further. Its conduction edge passes over up to as many empty levels that are spread over fewer than ten atoms.", "run_times": ["r²SCAN and HSE06 on the channel's crystal in our DFT code (8 atoms): 227 s on 16 vCPUs (AMD EPYC).", "melt, quench and vibrations of the glass with PET-MAD, 6 runs (115 atoms): 1,229 to 3,295 s each on 4 vCPUs (AMD EPYC, Intel Xeon).", "r²SCAN relaxation of the glass in our DFT code, 6 runs (115 atoms): 214 to 335 s each on 16 vCPUs (AMD EPYC, Intel Xeon).", "levels of the glass in our DFT code, once with HSE06 and twice with dielectric-dependent PBE0, 6 runs (115 atoms): 270 to 458 s each on 16 vCPUs (AMD EPYC, Intel Xeon).", "melt and quench of the insulator on the channel with PET-MAD, 10 runs (242 atoms): 1,206 to 2,637 s each on 16 vCPUs (AMD EPYC).", "r²SCAN relaxation of the stack in our DFT code, 10 runs (242 atoms): 223 to 637 s each on 16 vCPUs (AMD EPYC, Intel Xeon)."]}